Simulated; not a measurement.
{"formula": "KEu2F8", "space_group": "C2/m", "property": "band gap", "method": {"name": "HSE06, without phonons or spin–orbit coupling", "program": "The DFT code, with its own PAW data", "known_error": "We have no test on trivalent europium, whose empty 4f level may set the gap, and in our tests on three chalcogenides of divalent europium, whose gaps start from 4f levels, HSE06 was 1 to 1.5 eV narrower than the measured gap."}, "notes": ["HSE06 with spin–orbit coupling isn't set up here for magnets.", "Spin–orbit coupling, which is left out, splits a partly filled f shell, and may change this gap markedly.", "The remaining notes are on the crystal's structure and ground state.", "r²SCAN can make the volume of a compound of divalent Eu 5% too small. It also binds trivalent Eu too weakly, by about 0.6 eV for each Eu atom beyond its usual error, in our test against measurement.", "r²SCAN can choose the wrong magnetic order in a metal."], "caution": "The crystal's structure or ground state is in some doubt; see the notes after the results.", "values": {"band_gap_eV": 0.11, "gap_type": null, "least_direct_gap_eV": null, "band_gap_with_spin_orbit_eV": null}, "structure": {"cell": {"a": 6.935, "b": 10.722, "c": 4.334, "beta": 98.61}, "sites": [["K", "2a", 0, 0, 0], ["Eu", "4h", 0, 0.325, 0.5], ["F", "4g", 0, 0.2661, 0], ["F", "4i", 0.3946, 0, 0.2335], ["F", "8j", 0.1905, 0.1447, 0.573]], "relaxed_in": "r²SCAN", "starting_structure": "a guess, made by putting other elements into another crystal's structure, and relaxing or resizing it with learned potentials"}, "ground_state": {"method": "r²SCAN", "program": "dft", "energy_above_hull_meV_per_atom": 12, "band_gap_eV": 0.0, "magnetic_order": "ferromagnetic"}, "notes_on_the_results": {"notes": ["By itself the majority spin has a gap of 0.11 eV, and the minority spin one of 8.30.", "The band edges were sought over the whole zone, but the least direct gap wasn't.", "HSE06's state is the lowest that the DFT code found in a search among other orbitals, spin states and valences, in the ground state's cell and magnetic order.", "It lies 0.2 meV per atom below the state that HSE06 reaches without a search, which has no gap.", "So the result hangs on a very small difference in energy.", "Its electrons have less symmetry than the structure, which wasn't relaxed in that state.", "A distortion would probably widen the gap.", "The search can miss a lower state, and doesn't try orders of the charges or orbitals that need a larger cell.", "The gap is from a k-mesh of 96 points, and changes by under 1% on one of 288.", "The remaining notes are on the crystal's structure and ground state.", "Its Eu has a moment of about 6 μB, which marks it as trivalent, or nearly so. The real trivalent ion has no moment in its ground state, since its orbital moment, which is left out here, cancels its spin. r²SCAN also puts its one empty majority-spin 4f level at or just above the Fermi level, which closes any real gap or makes it far too narrow.", "The ground state's Fermi level lies about 0.1 eV below a gap of about 0.4 eV, with 1 hole between them for every 11 atoms. r²SCAN puts europium's filled 4f states too high, which often closes a gap, and then makes its magnetic order unreliable. In that functional the crystal's electrons nearly fill whole bands, so the real one may well be a semiconductor."]}, "run_times": {"this_property": ["HSE06 single point (11 atoms, 96 k-points, spin-polarised): 74 s on 16 vCPUs (Intel Xeon).", "HSE06 search for a lower state of the electrons (11 atoms, 96 k-points, spin-polarised): 22 min on 16 vCPUs (Intel Xeon).", "HSE06 single point with a search for the band edges (11 atoms, 96 k-points, spin-polarised): 34 s on 16 vCPUs (Intel Xeon).", "HSE06 single point with a search for the band edges, on a denser k-mesh (11 atoms, 288 k-points, spin-polarised): 2.0 min on 16 vCPUs (Intel Xeon).", "Together these used 6.7 vCPU-hours."]}}